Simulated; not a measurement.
{"formula": "Y3CuSiS7", "space_group": "P6_3", "property": "point defect", "of": {"defect": "Cu vacancy"}, "method": {"name": "HSE06 supercell at one k-point, with the atoms held where r²SCAN left them after a search in PBEsol, and corrected for its size", "program": "VASP 6.6.1, with our DFT code for the band gap and the permittivities, and pydefect 0.10.1 for the correction"}, "notes": ["Charges from +1 to −1 were calculated, in a supercell of 48 atoms whose images lie 9.9 Å apart. There, at one mean-value k-point, away from Γ, VASP relaxed nine defect structures with PBEsol, and then, with r²SCAN, the best at each charge that the defect held. A relaxation stops, often at its first step in the second functional, once it is predicted to gain under 4 meV more in the first or 8 meV in the second, and that gain is counted. One that runs out of steps may have up to 50 meV left. The size correction (after Kumagai and Oba) uses a static permittivity of 14.5 to 17.0 by axis.", "The remaining notes are on the crystal's structure and ground state.", "r²SCAN puts Cu's and Ag's filled d levels too high, so such a compound's gap is typically 0.6 to 1.1 eV too narrow, and can close."], "caution": "Some of these results are doubtful; see the notes after them.", "structure": {"cell": {"a": 9.887, "c": 5.704}, "sites": [["Y", "6c", 0.1291, 0.3574, 0], ["Cu", "2a", 0, 0, 0.4558], ["Si", "2b", "1/3", "2/3", 0.5892], ["S", "2b", "1/3", "2/3", 0.2209], ["S", "6c", 0.0941, 0.2565, 0.4713], ["S", "6c", 0.1072, 0.5835, 0.7375]], "relaxed_in": "r²SCAN", "starting_structure": "a calculated one from the Materials Project"}, "values": {"host_band_gap_eV": 2.75, "stable_charges": [1, -1], "further_charges_may_be_stable": true, "transition_levels": [{"charges": "+1/-1", "above_valence_band_eV": 0.31, "below_conduction_band_eV": 2.44}]}, "ground_state": {"method": "r²SCAN", "program": "our DFT code", "energy_above_hull_meV_per_atom": 0, "magnetic_order": "none"}, "notes_on_the_results": {"notes": ["VASP then ran HSE06 on three of the defect's structures and on the perfect cell, with the atoms held. Those are the states that were stable in r²SCAN or might become so, and the hybrid hasn't tested any other charge. The valence-band top is the perfect cell's highest level, moved by r²SCAN's step from its k-point to the true top, and the gap of 2.7 eV is HSE06's by our DFT code.", "As the Fermi level rises through the gap, the defect's charge goes from +1 to −1. (+1/−1) lies 0.31 eV above the valence-band top and 2.44 eV below the conduction-band bottom. It takes more than one electron at once (negative U), and there the charge 0 lies 0.14 eV higher.", "Counting from the valence-band top, the study from r²SCAN's energies, in the same gap, has (+1/−1) at 0.24 eV.", "At a charge of −1, its 3 nearest S (at first 2.22 Å away) move by under 0.05 Å on average. At a charge of +1, its 3 nearest S (at first 2.22 Å away) move by up to 0.2 Å outwards and 0.8 Å inwards, and two S have formed a bond of 2.11 Å.", "The study in r²SCAN has these doubts, which the hybrid hasn't tested. With the Fermi level at the valence-band top, Si on Cu's site and a distant vacancy of Si together cost 0.7 eV less, so there this vacancy may turn into such a pair.", "HSE06 often makes so wide a gap too narrow, by a few tenths of an eV or, in the widest, by over 2 eV, so levels may lie further from one edge or both than is given, and one just inside the true gap may be missed."], "on_the_method": {"known_error": "This sort of defect wasn't checked systematically, but donors' levels deeper than 0.1 eV were 0.3 eV from measured ones on average, and anion vacancies' 0.5 eV."}}, "run_times": {"this_property": ["Our DFT code, r²SCAN single point (24 atoms, 36 k-points): 24 s on 4 vCPUs (Intel Xeon).", "Our DFT code, HSE06 single point with band energies (24 atoms, 36 k-points, bands at 2 k-points): 3.7 min on 16 vCPUs (Intel Xeon).", "Our DFT code, r²SCAN single point with band energies (24 atoms, 45 k-points, bands at 4 k-points): 35 s on 4 vCPUs (Intel Xeon).", "Our DFT code, r²SCAN DFPT Γ-point phonons, permittivity and Born charges with their ground state (24 atoms, 45 k-points, further k-points of its own for the field's response): 1.9 min on 16 vCPUs (AMD EPYC).", "pydefect, finite-size charge corrections, 17 runs: 1 to 5 s each on 4 vCPUs (AMD EPYC), summing to 55 s.", "Its runs, timed or not, include those on the perfect crystal, and the semilocal search for the defect's structures."]}}